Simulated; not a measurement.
{"formula": "BaPd4Ge4", "space_group": "I4/m", "property": "electric field gradients and quadrupole couplings", "method": {"name": "r²SCAN", "program": "our DFT code", "known_error": "In our tests on 74 crystals, 83 quadrupole couplings of various elements lay typically 10% from the measured ones, and within 25% four times in five, though small ones can be far off."}, "notes": ["The gradients are for atoms at rest. Vzz is the tensor's principal value of largest size. A coupling is the size of eQVzz/h, for the isotope's tabulated quadrupole moment Q (Stone, IAEA, INDC(NDS)-0833, 2021).", "The gradient at Pd is what is left of large parts that cancel. In our repeats of gradients over 0.3 × 10²¹ V/m² that passed our other checks, our DFT code's and VASP's sizes differed by over a quarter at 3 of 36 sites of Pd and 12 of 55 of Pt."], "caution": "Some of these results are doubtful; see the notes after them.", "structure": {"cell": {"a": 8.654, "c": 4.809}, "sites": [["Ba", "2a", 0, 0, 0], ["Pd", "8h", 0.1135, 0.382, 0], ["Ge", "8h", 0.1973, 0.659, 0]], "relaxed_in": "r²SCAN", "starting_structure": "a calculated one from the Alexandria database"}, "values": {"sites": {"Ba": {"Vzz_1e21_V_per_m2": 14.3, "asymmetry": 0.0, "Vzz_axis": "along c", "isotope": "137Ba", "quadrupole_coupling_size_MHz": 81.7, "highest_NQR_line_MHz": 40.8}, "Pd": {"Vzz_1e21_V_per_m2": -4.12, "asymmetry": 0.37, "isotope": "105Pd", "quadrupole_coupling_size_MHz": 65.8, "highest_NQR_line_MHz": 19.2}, "Ge": {"Vzz_1e21_V_per_m2": -9.88, "asymmetry": 0.51, "isotope": "73Ge", "quadrupole_coupling_size_MHz": 46.8, "highest_NQR_line_MHz": 7.64}}}, "ground_state": {"method": "r²SCAN", "program": "our DFT code", "energy_above_hull_meV_per_atom": 85, "magnetic_order": "none"}, "notes_on_the_results": {"notes": ["At Pd and Ge, a coarser mesh of k-points may change the gradient by up to a quarter, or by 0.04 × 10²¹ V/m² where it is small."]}, "run_times": {"this_property": ["Our DFT code, r²SCAN single point with electric field gradients, 2 runs (9 atoms): 24 s (1,215 k-points) and 28 s (2,592 k-points) on 16 vCPUs (Intel Xeon)."]}}